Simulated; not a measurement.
{"formula": "LaMnInS3", "space_group": "P2_1/m", "property": "magnetocrystalline anisotropy and orbital moments", "method": {"name": "r²SCAN with spin–orbit coupling, in the projected form, by second variation", "program": "dft", "known_error": "On insulators with first-row d³ or high-spin d⁵ ions in our tests, it missed the measured anisotropy by up to 0.35 meV per magnetic atom. On eight of those in the DFT code, second variation missed by up to 0.13 meV, which was half of that crystal's measured value, and gave the wrong sign for one with a tiny anisotropy. r²SCAN has no unique form for spins that can tilt. On 60 random magnets with small cells, in the DFT code but with older PAW data and coarser k-meshes, the spin–orbit part in its multicollinear form, which we trust less, differed from the projected form's by a median of 21%, and had the other sign for 6. In the projected form, second variation came within 10% of self-consistent runs for 56 of the 58 of those that had both."}, "notes": ["These values belong to the calculated collinear order, which may well not be the real one, and another order would have others.", "In the calculated order, spins are opposed in all of the Mn–Mn pairs at 3.01 Å and in none at 4.13 Å. The real crystal's pattern can be another.", "The anisotropy is for 0 K, and includes the dipolar energy. We haven't tested the orbital moments against measurements.", "The remaining notes are on the crystal's structure and ground state.", "A non-collinear magnetic order, of which none was calculated, may be lower.", "Without a U, the gap in r²SCAN+rVV10 of a compound with moments on an open d shell can be several times too narrow.", "r²SCAN+rVV10 can choose the wrong magnetic order, or give one to a crystal that really has none."], "caution": "Some of these results are doubtful; see the notes after them.", "values": {"anisotropy_constant_MJ_per_m3": 0.064, "anisotropy_energy_meV_per_magnetic_atom": 0.059, "easy_axis": "[1 0 −0.14]", "hard_axis": "[0.44 0 1]", "direction_is_clear_of_the_known_error": false, "orbital_moments_μB": {"spins along [1 0 −0.14]": {"Mn": 0.007}, "spins along b": {"Mn": 0.007}}}, "structure": {"cell": {"a": 7.469, "b": 4.126, "c": 9.74, "beta": 99.37}, "sites": [["La", "2e", 0.2326, 0.25, 0.4197], ["Mn", "2e", 0.983, 0.25, 0.8862], ["In", "2e", 0.5755, 0.25, 0.1546], ["S", "2e", 0.039, 0.25, 0.655], ["S", "2e", 0.1834, 0.25, 0.0997], ["S", "2e", 0.5202, 0.25, 0.6581]], "relaxed_in": "r²SCAN+rVV10", "starting_structure": "a calculated one from the Open Quantum Materials Database"}, "ground_state": {"method": "r²SCAN+rVV10", "program": "dft", "energy_above_hull_meV_per_atom": 66, "magnetic_order": "antiferromagnetic"}, "notes_on_the_results": {"notes": ["Spin–orbit coupling is added to the collinear state by second variation. In r²SCAN the spin moments within atomic spheres are Mn ±4.03 μB. Without spin–orbit coupling, and on a rough k-mesh, the gap is about 1.8 eV.", "The easiest direction comes out as [1 0 −0.14]. Spins along b cost 0.059 meV per magnetic atom more, and along [0.44 0 1], the hardest, 0.151. The barrier between the first two is K = 0.064 MJ/m³. In our tests on insulators semilocal functionals have missed by as much as this K, so which direction is easiest is in some doubt.", "In meV per magnetic atom, the energy along b less that along [1 0 −0.14] is made of +0.047 from spin–orbit coupling in second variation and +0.012 from the dipolar fields between the atoms (without a sample's shape). Half the change in each element's spin–orbit energy is La +0.001, Mn +0.032, In +0.003, S +0.012. That splits what two elements cause together equally between them, and would add up to the first part if second order were exact.", "Orbital moments are means over a site's atoms, projected on orthogonalised (Löwdin) atomic orbitals, in second variation, and positive where parallel to the atom's spin.", "The dipolar part is summed over the spin density of the run without spin–orbit coupling. It leaves out each atom's field on itself, taking an atom to be all the points that lie nearest to it. With touching spheres as the atoms, it would be +0.018 meV per magnetic atom, in place of +0.012.", "In its projected form, r²SCAN sees the spin density only along the direction that is being tested, so a tilt of the spins away from that direction has no exchange field.", "The finest k-mesh has 288 points, with a smearing of 0.05 eV. The directions are compared by their free energies at that smearing. The PAW data and the cutoff, of 528 eV, are the defaults of the DFT code."]}, "run_times": {"this_property": ["r²SCAN single point (12 atoms, 36 k-points, spin-polarised): 28 s on 4 vCPUs (Intel Xeon).", "NumPy and SciPy, dipolar sum over the spin density: 9 s on 4 vCPUs (Intel Xeon).", "r²SCAN single point with force-theorem magnetic anisotropy, continued from the converged state, 2 runs (12 atoms, 36 k-points, spin-polarised): 64 s and 3.5 min (288-point k-mesh for the non-self-consistent bands) on 4 vCPUs (Intel Xeon).", "Together these used 21 vCPU-minutes."]}}